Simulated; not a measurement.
{"formula": "SrGaNbO5", "space_group": "C2/c", "property": "effective masses", "method": {"name": "r²SCAN without spin–orbit coupling or phonons, as the bare bands' conductivity masses, averaged over each edge's carriers at 300 K", "program": "The DFT code and BoltzTraP2 26.3.1", "known_error": "We have no test on bands as narrow as its holes', whose masses depend strongly on the functional, and whose real carriers often hop as small polarons, while in our tests the electrons' masses of 12 semiconductors were 8% off HSE06's."}, "notes": ["A carrier's mass is the harmonic mean over directions.", "The distance to the next band is the least at one k-point, among the states within 0.1 eV of the edge.", "Coordinates of k are in the reciprocal axes of the conventional cell.", "The remaining notes are on the crystal's structure and ground state.", "In a wide-gap oxide of Ti, V, Nb, Ta, Mo or W, the gap in r²SCAN is typically 0 to 15% below the measured edge of absorption, by our tests."], "values": {"electron_mass_mₑ": 1.1, "electron_masses_by_direction_mₑ": {"along c": 0.64, "normal to the bc plane": 1.9, "along b": 1.9}, "electron_density_of_states_mass_mₑ": 1.2, "effective_density_of_conduction_states_at_300_K_per_cm3": 3.3e+19, "conduction_bottom_at": "Γ", "distance_to_the_next_conduction_band_eV": 0.15, "hole_mass_mₑ": 3.3, "hole_masses_by_direction_mₑ": {"along [101]": 2.2, "at 6° from [10−1]": 2.9, "along b": 8.3}, "hole_density_of_states_mass_mₑ": 5.6, "effective_density_of_valence_states_at_300_K_per_cm3": 3.3e+20, "valence_top_at": "near k = (0.3, 0, −0.15)", "distance_to_the_next_valence_band_eV": 0.09}, "structure": {"cell": {"a": 6.91, "b": 9.245, "c": 7.484, "beta": 113.98}, "sites": [["Sr", "4e", 0, 0.3299, 0.25], ["Ga", "4e", 0, 0.6865, 0.25], ["Nb", "4a", 0, 0, 0], ["O", "4e", 0, 0.0617, 0.25], ["O", "8f", 0.0965, 0.2013, 0.6], ["O", "8f", 0.2003, 0.4401, 0.913]], "relaxed_in": "r²SCAN", "starting_structure": "a calculated one from the Alexandria database"}, "ground_state": {"method": "r²SCAN", "program": "dft", "energy_above_hull_meV_per_atom": 9, "magnetic_order": "none"}, "run_times": {"this_property": ["r²SCAN single point with band energies, 5 runs (16 atoms, 45 k-points): from 10 s (bands at 88 k-points) to 20 s (bands at 320 k-points) on 16 vCPUs (AMD EPYC), summing to 78 s.", "r²SCAN single point with band energies (16 atoms, 45 k-points, bands at 1 k-point): 10 s on 4 vCPUs (AMD EPYC).", "BoltzTraP2, band interpolation and Boltzmann transport (16 atoms, 7 bands, 613 irreducible k-points): 8 s on 4 vCPUs (Intel Xeon).", "Together these used 22 vCPU-minutes."]}}